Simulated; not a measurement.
{"formula": "NaPdH2F8", "space_group": "P-1", "property": "electric field gradients and quadrupole couplings", "method": {"name": "r²SCAN+rVV10", "program": "dft", "known_error": "In our tests on 74 crystals, none a known magnet or with a U, 83 quadrupole couplings lay typically 10% from the measured ones, but small ones can be far off, and in four salts with nearly degenerate d orbitals Fe's Mössbauer splittings were mostly 1.6 to 3 times too large."}, "notes": ["The gradients are for atoms at rest. Vzz is the tensor's principal value of largest size. A coupling is the size of eQVzz/h, for the isotope's tabulated quadrupole moment Q (Stone, IAEA, INDC(NDS)-0833, 2021). A site's number counts its element's sites in the structure's order.", "The gradients are those of the magnetic state, whose order, uneven filling of the orbitals or slight distortion can give a site a gradient or an asymmetry that the structure's symmetry forbids. Where it makes a site's atoms differ, the largest is given. An NQR line leaves out the hyperfine field of that order, which would split it.", "Our tests had no ²H.", "The remaining notes are on the crystal's structure and ground state.", "Without a U, the gap in r²SCAN+rVV10 of a compound with moments on an open d shell can be several times too narrow.", "r²SCAN+rVV10 can choose the wrong magnetic order, or give one to a crystal that really has none."], "caution": "The crystal's structure or ground state is in some doubt; see the notes after the results.", "values": {"sites": {"Na": {"Vzz_1e21_V_per_m2": 0.97, "asymmetry": 0.79, "Vzz_axis": "at 87° to its shortest bond (to F)", "isotope": "23Na", "quadrupole_coupling_size_MHz": 2.44, "highest_NQR_line_MHz": 1.34}, "Pd": {"Vzz_1e21_V_per_m2": null}, "H": {"Vzz_1e21_V_per_m2": 3.69, "asymmetry": 0.01, "isotope": "2H", "quadrupole_coupling_size_MHz": 0.255, "highest_NQR_line_MHz": 0.192}, "F1": {"Vzz_1e21_V_per_m2": 21.5, "asymmetry": 0.35}, "F2": {"Vzz_1e21_V_per_m2": 23.1, "asymmetry": 0.09}, "F3": {"Vzz_1e21_V_per_m2": 19.7, "asymmetry": 0.58}, "F4": {"Vzz_1e21_V_per_m2": 22.1, "asymmetry": 0.07}}}, "structure": {"cell": {"a": 4.615, "b": 4.805, "c": 6.698, "alpha": 95.31, "beta": 91.25, "gamma": 107.61}, "sites": [["Na", "1a", 0, 0, 0], ["Pd", "1b", 0, 0, 0.5], ["H", "2i", 0.2829, 0.5607, 0.8331], ["F", "2i", 0.2339, 0.2174, 0.31], ["F", "2i", 0.2417, 0.2368, 0.725], ["F", "2i", 0.2406, 0.7529, 0.4925], ["F", "2i", 0.2989, 0.7048, 0.9432]], "relaxed_in": "r²SCAN+rVV10", "starting_structure": "a calculated one from the Alexandria database"}, "ground_state": {"method": "r²SCAN+rVV10", "program": "dft", "energy_above_hull_meV_per_atom": 22, "magnetic_order": "ferromagnetic", "kind_of_order_is_decided_in_this_method": false}, "notes_on_the_results": {"notes": ["In 10²¹ V/m², Vzz comes out as −12.2 (asymmetry 0.15) at Pd. That isn't given as a value, since it's what is left of large parts that cancel, on which our codes have disagreed.", "The remaining notes are on the crystal's structure and ground state.", "The magnetic order is undecided, since the lowest states are too close to rank with confidence."]}, "run_times": {"this_property": ["r²SCAN+rVV10 single point with electric field gradients (12 atoms, 320 k-points, spin-polarised): 54 s on 16 vCPUs (Intel Xeon)."]}}